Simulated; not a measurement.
{"formula": "Sn5TeSe5", "space_group": "C2/m", "property": "relaxed structure and formation energy", "method": {"name": "r²SCAN+rVV10", "program": "dft"}, "notes": ["A learned potential took the relaxation's first steps, and DFT finished it. No distortion of lower symmetry was looked for, except any that an order of spins or orbitals brings, so the crystal may be unstable against one.", "The values with spin–orbit coupling rest on a further run, with no atom moved. All the others leave it out.", "The hull is built from a list of measured and predicted phases of these elements, in the same method. Most of those were relaxed by a learned potential and then loosely by DFT, which in a few left the potential's cell as it was.", "The states at the Fermi level are averaged over about 0.1 eV.", "A label such as Sn1 counts that element's sites, in the structure's order.", "The formation energy is relative to grey Sn, trigonal Te and trigonal Se.", "Our list of phases has no other structure of this formula, so none was compared."], "structure": {"cell": {"a": 13.001, "b": 5.921, "c": 8.464, "beta": 108.31}, "sites": [["Sn", "2a", 0, 0, 0], ["Sn", "4i", 0.3269, 0, 0.1787], ["Sn", "4i", 0.334, 0, 0.6486], ["Te", "2b", 0, 0.5, 0], ["Se", "2d", 0, 0.5, 0.5], ["Se", "4i", 0.1635, 0, 0.327], ["Se", "4i", 0.1727, 0, 0.8483]], "relaxed_in": "r²SCAN+rVV10", "before_relaxation": {"source": "a calculated one from the Alexandria database", "space_group": "C2/m", "cell": {"a": 13.181, "b": 6.011, "c": 8.565, "beta": 108.31}, "sites": [["Sn", "2a", 0, 0, 0], ["Sn", "4i", 0.328, 0, 0.18], ["Sn", "4i", 0.3336, 0, 0.6492], ["Te", "2b", 0, 0.5, 0], ["Se", "2d", 0, 0.5, 0.5], ["Se", "4i", 0.164, 0, 0.3263], ["Se", "4i", 0.1742, 0, 0.8521]]}}, "values": {"formation_energy_eV_per_atom": -0.353, "energy_above_hull_meV_per_atom": 82, "cohesive_energy_eV_per_atom": 3.38, "band_gap_eV": 0.0, "states_at_fermi_level_per_eV_per_atom": 0.42, "unenhanced_sommerfeld_coefficient_mJ_per_K2_per_mol_of_atoms": 0.99, "density_g_per_cm3": 5.99, "volume_Å3_per_atom": 28.12, "magnetic_order": "none", "formation_energy_with_spin_orbit_eV_per_atom": -0.345, "band_gap_with_spin_orbit_eV": 0.0, "states_at_fermi_level_with_spin_orbit_per_eV_per_atom": 0.42, "dimensions_of_bonding": 3, "is_polar": false, "nearest_neighbours_Å": {"Sn–Se": 2.79, "Sn–Te": 2.96}, "neighbours": {"Sn1": "4 Se (2 at 2.91 and 2 at 2.92 Å) and 2 Te at 2.96 Å [SnSe₄Te₂ octahedron]", "Sn2": "5 Se at 2.79 to 2.97 Å and 1 Te at 3.08 Å [SnSe₅Te octahedron, angles 85 to 93°]", "Sn3": "5 Se at 2.82 to 3.08 Å and 1 Te at 3.08 Å [SnSe₅Te octahedron, angles 82 to 94°]", "Te": "6 Sn (2 at 2.96 and 4 at 3.08 Å)", "Se1": "4 Sn (2 at 2.82 and 2 at 2.94 Å)", "Se2": "5 Sn at 2.79 to 2.97 Å", "Se3": "5 Sn at 2.88 to 3.08 Å"}, "shortest_distances_of_other_pairs_Å": {"Sn–Sn": 3.95}, "lowest_mixture_of_other_formulas": [{"formula": "SnSe", "space_group": "Pnma", "share_of_atoms": 0.636, "formation_energy_eV_per_atom": -0.478, "structure_is_from": "the Materials Project"}, {"formula": "SnSe2", "space_group": "P-3m1", "share_of_atoms": 0.204, "formation_energy_eV_per_atom": -0.443, "structure_is_from": "the Materials Project"}, {"formula": "Sn3Te4", "space_group": "R-3m", "share_of_atoms": 0.159, "formation_energy_eV_per_atom": -0.252, "structure_is_from": "Alexandria"}], "energy_above_that_mixture_meV_per_atom": 82}, "notes_on_the_results": {"notes": ["Through its 2 Te and 4 Se, Sn1 shares edges with 10 Sn, and corners with 6 Sn (Sn–Se/Te–Sn 173 to 180°). Through its 1 Te and 5 Se, Sn2 shares edges with 10 Sn, and corners with 4 Sn (Sn–Se/Te–Sn 171 to 180°). Through its 1 Te and 5 Se, Sn3 shares edges with 9 Sn, and corners with 6 Sn (Sn–Se/Te–Sn 172 to 180°).", "No moments survive from a start with parallel spins."], "on_the_method": {"known_error": "On compounds with a large volume per atom in our tests, it missed measured formation enthalpies by 0.06 eV per atom and volumes by 1.7% on average. Its competing phases and elements may have used any of our builds. Put on one zero, their energies agreed within 0.13 meV per atom in nine of ten, but about one magnetic run in fifty ended in another state."}}, "run_times": {"relaxation_and_ground_state": ["The learned potential PET-MAD, first guess at the structure, which DFT may not use (11 atoms): 14 s on 4 vCPUs (AMD EPYC).", "r²SCAN+rVV10 single point (11 atoms, 36 k-points, spin-polarised): 16 s on 4 vCPUs (AMD EPYC).", "r²SCAN+rVV10 single point, 3 runs (11 atoms): from 6 s (120 k-points, light settings) to 12 s (288 k-points) on 16 vCPUs (AMD EPYC), summing to 27 s.", "r²SCAN+rVV10 relaxation (11 atoms, 147 k-points, 6 steps): 20 s on 16 vCPUs (AMD EPYC).", "r²SCAN+rVV10 single point with band energies (11 atoms, 180 k-points, bands at 234 k-points): 20 s on 16 vCPUs (AMD EPYC).", "r²SCAN+rVV10 single point with density of states (11 atoms, 75 k-points, 600-point k-mesh for the density of states): 12 s on 16 vCPUs (AMD EPYC).", "r²SCAN+rVV10+SOC single point with density of states (11 atoms, 75 k-points, 600-point k-mesh for the density of states): 67 s on 16 vCPUs (Intel Xeon).", "Together these used 41 vCPU-minutes."]}}